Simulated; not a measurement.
{"formula": "V2CrMn", "space_group": "P4/mmm", "property": "Bader charges", "method": {"name": "r²SCAN, with Bader's analysis of the density", "program": "our DFT code", "known_error": "In our tests on over 100 crystals, our DFT code's and VASP's mean charges of an element differed by 0.01 e in the median, and by about 0.3 e at most, in perchlorates, where our DFT code's match a calculation with all the electrons."}, "notes": ["A Bader charge is not an oxidation state: in a salt it's usually smaller, and in an alloy it also counts how the atoms share the space.", "Our own script averages the atoms' charges, and gives any maximum of the density on a bond between two like atoms of a non-metal or metalloid to those atoms.", "Electrons between the atoms, as in an electride, count as an atom's unless the density has a maximum there.", "The remaining notes are on the crystal's structure and ground state.", "r²SCAN puts the magnetic metals Cr, Fe and Co too low in energy beside many of their compounds, so one that has been made can seem unstable, most of all where that element is among its competing phases.", "r²SCAN can give a metal moments that are too large, or that the real one lacks, and can choose the wrong order."], "structure": {"cell": {"a": 2.942, "c": 5.872}, "sites": [["V", "2g", 0, 0, 0.2493], ["Cr", "1c", 0.5, 0.5, 0], ["Mn", "1d", 0.5, 0.5, 0.5]], "relaxed_in": "r²SCAN", "starting_structure": "a calculated one from the Open Quantum Materials Database"}, "values": {"mean_charges_e": {"V": 0.55, "Cr": -0.4, "Mn": -0.7}, "mean_basin_volumes_Å3": {"V": 11.2, "Cr": 13.8, "Mn": 14.6}}, "ground_state": {"method": "r²SCAN", "program": "our DFT code", "energy_above_hull_meV_per_atom": 6, "magnetic_order": "ferrimagnetic"}, "notes_on_the_results": {"notes": ["The remaining notes are on the crystal's structure and ground state.", "The crystal lies 6 meV per atom above another structure of this formula, one from the Materials Project in space group Fm-3m."]}, "run_times": {"this_property": ["Our DFT code, r²SCAN single point with Bader charges (4 atoms, 4,096 k-points, spin-polarised): 1.7 min on 4 vCPUs (AMD EPYC)."]}}